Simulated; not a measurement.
{"formula": "Sc6Ge2BiTe3", "space_group": "C2/m", "property": "orbital make-up of the electronic states", "method": {"name": "r²SCAN, with Löwdin's projections of the states", "program": "our DFT code", "known_error": "In our tests on 61 crystals, our DFT code and VASP agreed within 0.05 eV on a centre and 1 point on a share nine times in ten, but another choice of orbitals often changes a share by 10 to 60% of itself, and typically moves a centre by 0.1 eV, or by 0.3 for an early metal's d and 0.7 for a metal's p."}, "notes": ["Our DFT code projects the states on free atoms' orbitals, made orthogonal by Löwdin's method, and our own script averages over energy, so counts and shares are approximate.", "A shell's centre is the mean energy of the middle 80% of its filled states, over all its element's atoms, and its marks are the means around their 10% and 90% points. Its count includes its share of the bonds, so a formally empty shell has one too.", "Energies are from the Fermi level, and states are counted down to −17 eV. A shell may have gaps between its marks, so its centre is a mean and needn't be a level. Weight in a distant band can pull a mark far out, and the centre too.", "Densities of states are of both spins, and are converged to about 5%, except beside narrow peaks and in dips. Those at the Fermi level are averaged over about 0.1 eV, so beside a steep edge they take in its tail.", "The rest of the states lies in shells that aren't named, such as most elements' outer s, or in no orbital, as between the atoms. Most metals' empty p shells aren't projected on, so their neighbours' counts and shares take in part of that weight.", "The d shell of Sc is wide enough to take in part of the neighbours' states, so its weight in the filled states and at the Fermi level can be too high.", "These states are calculated without spin–orbit coupling, which would split Bi 6p and Te 5p."], "values": {"filled_shells": {"Sc 3d": {"electrons_per_atom": 1.8, "centre_eV": -2.48, "lower_mark_eV": -6.7, "upper_mark_eV": -0.8}, "Ge 4s": {"electrons_per_atom": 1.5, "centre_eV": -8.52, "lower_mark_eV": -9.0, "upper_mark_eV": -7.2}, "Ge 4p": {"electrons_per_atom": 3.5, "centre_eV": -2.07, "lower_mark_eV": -4.0, "upper_mark_eV": -1.2}, "Bi 6s": {"electrons_per_atom": 1.7, "centre_eV": -11.39, "lower_mark_eV": -11.7, "upper_mark_eV": -10.3}, "Bi 6p": {"electrons_per_atom": 4.0, "centre_eV": -2.77, "lower_mark_eV": -4.7, "upper_mark_eV": -1.5}, "Te 5s": {"electrons_per_atom": 1.7, "centre_eV": -12.26, "lower_mark_eV": -12.8, "upper_mark_eV": -11.1}, "Te 5p": {"electrons_per_atom": 4.7, "centre_eV": -3.9, "lower_mark_eV": -5.2, "upper_mark_eV": -2.3}}, "states_at_the_fermi_level_per_eV_per_atom": 0.25, "mean_states_per_eV_per_atom_in_ranges_from_the_fermi_level": {"−1.5 to 0 eV": 0.31, "−0.3 to 0 eV": 0.19, "0 to 0.3 eV": 0.4, "0 to 1.5 eV": 0.85}, "shares_at_the_fermi_level_percent": {"Sc 3d": 85, "Te 5p": 4, "Ge 4p": 3, "Bi 6p": 2, "the rest": 5}, "states_at_the_fermi_level_per_eV_per_atom_of_its_element": {"Sc 3d": 0.43, "Ge 4s": 0.001, "Ge 4p": 0.047, "Bi 6s": 0.001, "Bi 6p": 0.068, "Te 5s": 0.001, "Te 5p": 0.042}}, "structure": {"cell": {"a": 17.926, "b": 4.076, "c": 8.254, "beta": 103.66}, "sites": [["Sc", "4i", 0.1702, 0, 0.1155], ["Sc", "4i", 0.1754, 0, 0.5668], ["Sc", "4i", 0.4862, 0, 0.7435], ["Ge", "4i", 0.3315, 0, 0.6627], ["Bi", "2a", 0, 0, 0], ["Te", "2c", 0, 0, 0.5], ["Te", "4i", 0.3372, 0, 0.1656]], "relaxed_in": "r²SCAN", "starting_structure": "a calculated one from the Alexandria database"}, "ground_state": {"method": "r²SCAN", "program": "our DFT code", "energy_above_hull_meV_per_atom": 15, "magnetic_order": "none"}, "notes_on_the_results": {"notes": ["Within 1.5 eV of the Fermi level the density of states, per eV and atom and averaged over about 0.1 eV, is highest (2.01) at the upper end of that range. Within 1.5 eV of the Fermi level it is lowest (0.11) at −0.65 eV."]}, "run_times": {"this_property": ["Our DFT code, r²SCAN single point with density of states (12 atoms, 405 k-points, 2,312-point k-mesh for the density of states): 96 s on 16 vCPUs (AMD EPYC)."]}}